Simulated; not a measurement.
{"formula": "Al10Si2O19", "space_group": "Cmc2_1", "property": "Bader charges", "method": {"name": "r²SCAN, with Bader's analysis of the density", "program": "our DFT code", "known_error": "In our tests on over 100 crystals, our DFT code's and VASP's mean charges of an element differed by 0.01 e in the median, and by about 0.3 e at most, in perchlorates, where our DFT code's match a calculation with all the electrons."}, "notes": ["A Bader charge is not an oxidation state: in a salt it's usually smaller, and in an alloy it also counts how the atoms share the space.", "Our own script averages the atoms' charges, and gives any maximum of the density on a bond between two like atoms of a non-metal or metalloid to those atoms.", "The remaining notes are on the crystal's structure and ground state.", "The gap in r²SCAN is typically 20 to 30% too narrow, by our tests."], "structure": {"cell": {"a": 5.865, "b": 29.972, "c": 7.607}, "sites": [["Al", "4a", 0, 0.0248, 0.0012], ["Al", "4a", 0, 0.1016, 0.3426], ["Al", "4a", 0, 0.2816, 0], ["Al", "4a", 0, 0.3553, 0.3689], ["Al", "4a", 0, 0.3976, 0.849], ["Al", "4a", 0, 0.4697, 0.5187], ["Al", "8b", 0.2427, 0.4408, 0.1726], ["Al", "8b", 0.2455, 0.1896, 0.1862], ["Si", "4a", 0, 0.1195, 0.9625], ["Si", "4a", 0, 0.258, 0.3623], ["O", "4a", 0, 0.0256, 0.607], ["O", "4a", 0, 0.08, 0.1179], ["O", "4a", 0, 0.0989, 0.7688], ["O", "4a", 0, 0.1576, 0.276], ["O", "4a", 0, 0.229, 0.1229], ["O", "4a", 0, 0.2841, 0.5594], ["O", "4a", 0, 0.3044, 0.2302], ["O", "4a", 0, 0.3353, 0.8201], ["O", "4a", 0, 0.4021, 0.2447], ["O", "4a", 0, 0.4221, 0.6476], ["O", "4a", 0, 0.476, 0.1003], ["O", "8b", 0.2318, 0.151, 0.9864], ["O", "8b", 0.2437, 0.2302, 0.3797], ["O", "8b", 0.2453, 0.0912, 0.4591], ["O", "8b", 0.2473, 0.4682, 0.3903]], "relaxed_in": "r²SCAN", "starting_structure": "a calculated one from the Materials Project"}, "values": {"mean_charges_e": {"Al": 2.58, "Si": 3.32, "O": -1.71}, "mean_basin_volumes_Å3": {"Al": 3.4, "Si": 2.8, "O": 15.1}}, "ground_state": {"method": "r²SCAN", "program": "our DFT code", "energy_above_hull_meV_per_atom": 81, "magnetic_order": "none"}, "notes_on_the_results": {"notes": ["The basins leave out 2% of the cell, where the density is under 0.001 electrons per bohr³.", "The remaining notes are on the crystal's structure and ground state.", "Another structure of this formula, one from the Materials Project in space group Pm, lies 7 meV per atom below the crystal."]}, "run_times": {"this_property": ["Our DFT code, r²SCAN single point with Bader charges (62 atoms, 60 k-points): 50 s on 16 vCPUs (AMD EPYC)."]}}